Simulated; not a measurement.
{"formula": "SrCuScS3", "space_group": "Cmcm", "property": "point defect", "of": {"defect": "Dy on Sr's site"}, "method": {"name": "r²SCAN supercell at one k-point, searched from several starting structures in PBEsol, corrected for its size, and set against HSE06's band edges, with the 4f electrons of Dy held in the core, as many as Dy³⁺ has", "program": "VASP 6.6.1, with our DFT code for the band edges and the permittivity, and pydefect 0.10.1 for the correction", "known_error": "This sort of defect wasn't checked systematically, but donors' levels deeper than 0.1 eV were 0.4 eV from measured ones on average, and anion vacancies' 0.6 eV; any level at which the 4f shell of Dy gains or loses an electron is missing, and so is any charge that needs one; formation energies were 0.5 eV off for Schottky and Frenkel pairs, nearly all in halides, and a like calculation of neutral oxygen vacancies was 0.8 eV off."}, "notes": ["Charges from +1 to −1 were calculated, in a supercell of 60 atoms whose images lie 9.7 Å apart. There, at one mean-value k-point, away from Γ, VASP relaxed ten defect structures with PBEsol, and then, with r²SCAN, the best at each charge that the defect held. A relaxation stops, often at its first step in the second functional, once it is predicted to gain under 4 meV more in the first or 8 meV in the second, and that gain is counted. One that runs out of steps may have up to 50 meV left. The size correction (after Kumagai and Oba) uses a static permittivity of 13 to 21 by axis.", "Only the nearest neighbours are listed, so longer bonds may be left out.", "The remaining notes are on the crystal's structure and ground state.", "r²SCAN puts Cu's and Ag's filled d levels too high, so such a compound's gap is typically 0.6 to 1.1 eV too narrow, and can close."], "caution": "Some of these results are doubtful; see the notes after them.", "structure": {"cell": {"a": 3.827, "b": 12.906, "c": 9.744}, "sites": [["Sr", "4c", 0, 0.2522, 0.25], ["Cu", "4c", 0, 0.5292, 0.25], ["Sc", "4a", 0, 0, 0], ["S", "4c", 0, 0.9275, 0.25], ["S", "8f", 0, 0.3679, 0.5587]], "relaxed_in": "r²SCAN", "starting_structure": "a calculated one, made by putting other elements into a structure from the Materials Project or the Crystallography Open Database and relaxing it with the learned potential PET-OMat"}, "values": {"host_band_gap_eV": 1.89, "stable_charges": [1, 0], "transition_levels": [{"charges": "+1/0", "above_valence_band_eV": 1.85, "below_conduction_band_eV": 0.03, "kind": "shallow donor"}], "formation_energy_with_fermi_level_at_valence_band_top_eV": {"+1": -0.4, "0": 1.45}, "formation_energy_with_fermi_level_in_mid_gap_eV": 0.54, "growth_for_these_energies": {"favours_the_defect": "most", "chemical_potentials_from_elements_at_0_K_eV": {"Dy": -4.63, "Sr": -4.25}, "in_equilibrium_with": ["elemental Cu", "solid Sc₂S₃ from the Materials Project", "solid SrDyCuS₃ (structure by analogy)"]}}, "ground_state": {"method": "r²SCAN", "program": "our DFT code", "energy_above_hull_meV_per_atom": 0, "magnetic_order": "none"}, "notes_on_the_results": {"notes": ["Aligned by the mean electrostatic potential, HSE06's valence-band top lies 0.56 eV below r²SCAN's, and its conduction-band bottom 0.16 eV above r²SCAN's, whose gap is 1.17 eV with the supercell's settings. Unless it is said below, a deep level stays put while those edges move, so its depth changes by that edge's shift.", "The level (+1/0) is shallow: no deeper state of its electron was found by a search that began in PBEsol, and a hydrogen-like model with a calculated band mass of 0.76 free-electron masses binds it by roughly 0.035 eV.", "At a charge of +1, it has 8 S at 2.88 to 3.39 Å and 3 Cu at 3.34 to 3.61 Å, where Sr had 8 S at 2.96 to 3.36 Å and 3 Cu at 3.46 to 3.57 Å.", "The 4f electrons of Dy are held in the core, so any band edge, level or trapping that they would bring is left out. At a charge of −1 the extra electrons spread widely from each of the search's usual starting structures that settled in PBEsol, whose conduction band lies too low. So four distorted starting structures were relaxed again at a k-point where that band lies 0.33 eV higher. None gave a settled structure with those electrons localised in the gap. A DX centre isn't ruled out.", "With the Fermi level less than 0.40 eV above the valence-band top its energy is below zero, so it would form until it had pushed the Fermi level back."]}, "run_times": {"this_property": ["Our DFT code, r²SCAN single point (12 atoms, 48 k-points): 9 s on 4 vCPUs (Intel Xeon).", "Our DFT code, HSE06 single point with band energies (12 atoms, 96 k-points, bands at 1 k-point): 73 s on 16 vCPUs (AMD EPYC).", "Our DFT code, r²SCAN single point with band energies (12 atoms, 96 k-points, bands at 4 k-points): 16 s on 4 vCPUs (Intel Xeon).", "Our DFT code, r²SCAN DFPT Γ-point phonons, permittivity and Born charges with their ground state (12 atoms, 96 k-points, further k-points of its own for the field's response): 53 s on 16 vCPUs (AMD EPYC).", "pydefect, finite-size charge corrections, 9 runs: 2 to 3 s each on 4 vCPUs, summing to 22 s.", "Its runs, timed or not, include those on the perfect crystal, and any on an element, but not those behind its hull of competing phases."]}}